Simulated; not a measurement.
{"what": "The least recoil energy that knocks SiCl₃ off a surface, as in sputtering and in the ion step of plasma atomic layer etching", "surface": "Si₀.₅Ge₀.₅(100)-(2×1), with one H on each dimer atom, then modified (added HCl: 6 in the cell, or 4.9 per nm²)", "kick": "It's given to the group SiCl₃, led by its Si, along the outward normal. All its atoms get the same velocity, whereas a real collision usually hits one. Of a recoil of the Si alone, only 21% would be the motion of the group as a whole, so its threshold could be quite different.", "series": "Other records change the material, its ending, the modifier, its coverage, the kicked atoms or the angle.", "method": "Born–Oppenheimer molecular dynamics in plane-wave PAW DFT, with r²SCAN in VASP, a cutoff of 400 eV and no dipole correction. It has a shifted 2×2 mesh, Gaussian smearing of 0.08 eV, whose free energy it follows, and the PAW files Cl, Ge, H and Si.", "search": "The kicked atoms are given one common velocity, and the rest start still, at 0 K. Velocity Verlet moves them on VASP's forces, with no thermostat and a time step that keeps each move under about 0.1 Å. As bonds stretch, the electrons are solved again from spin-polarised starts, and a lower state is taken. A trial near the threshold then goes back to about where that state became the lower. The energy that it still gains is added to the outward motion of the kicked atoms and their ligands. A trial ends once the leading atom has turned back, or has come clear, with whatever it carries, by 2.5 Å more than the covalent radii's sum and at least 4 Å, or by 0.8 Å less once it's over the whole slab and pulled by under 0.2 eV/Å. One that does neither in 1.6 ps or 700 steps, or that nears the slab's next image, counts as not leaving. One that is clear counts as leaving if it has energy to spare. That is its kinetic energy along the normal, less the binding that remains and the numerical drift of the total energy, of which a hot molecule, or one with atoms that weren't kicked, is charged only its rise's share. The binding comes from the slab and the fragment calculated apart, each neutral and as it stands. Kicks are tried until one that takes it off and one that doesn't lie within 6%. That assumes that a stronger kick never does less, which can fail where the atom runs into others or can take them with it. Where that seemed likely, a weaker kick was tried too.", "limits": "This is one site and one direction, and counts only the first flight. What leaves is taken to be neutral, and the electrons stay in their lowest state that was found. Their total spin is free to change, which a real flight may be too quick for, and would then cost more. There are no vibrations, which would spread the threshold, and no spin–orbit coupling, which would lower it for a heavy open-shell atom. It isn't the ion energy at which sputtering begins, since an ion passes on only part of its energy, and that has to be turned outwards.", "check_against_measurements": "Three thresholds in r²SCAN were checked against electron-beam damage. A threshold's largest part is the energy to free an atom, which was checked by 24 elements' cohesive energies, without zero-point or spin–orbit terms. In r²SCAN those are a mean of 0.36 eV (6%) off, and the differences between elements 0.51 eV (25%), of which 94% have the right sign. The three thresholds meet the marks that were set beforehand, and those differences miss theirs, of 20%. Neither check has a surface of this sort, so it's unchecked.", "slab": "Cl₆Ge₂₈H₃₀Si₂₈, over 122 Å². The slab was cut from the bulk crystal, with 7 atomic layers and an H-capped back. The lowest 2 layers and their H are held. Of the surface before its modification: The alloy is one random arrangement, with each layer half Ge and every dimer Si–Ge, whereas Ge gathers at a real face. The modified layer is the lowest, in r²SCAN+rVV10 in our DFT code, of those that learned potentials proposed after 13,200 trial structures. A plasma leaves a layer that is less ordered, and often thicker. Its lattice is r²SCAN+rVV10's, from our DFT code. Its free atoms were relaxed in r²SCAN in VASP, to a largest force of 0.04 eV/Å.", "threshold_in_r²SCAN": {"eV": 3.82, "between_eV": [3.714, 3.918], "found": "as the middle of those two kicks, to within 2.7%", "the_Si_leaves_just_above_it_as": "SiCl₃", "ratio_to_the_frozen_removal_energy": 1.39}, "the_kicked_atoms": {"about": "In r²SCAN, before the kick. Bonds are judged by distance, up to 1.25 times the covalent radii's sum, but none is counted between a compound's cations, and only one for an H on a non-metal. Bader's charges scatter by about 0.1 e between like atoms, and divide a bond between the host's own atoms unreliably.", "kicked_mass_Da": 134.4, "depth_of_the_Si_under_the_highest_atom_Å": 1.18, "bonds_to_the_rest_Å": {"Si–Ge": [2.38]}, "bonds_within_the_group_Å": {"Si–Cl": [2.04, 2.04, 2.04]}, "Bader_charges_e": {"the_kicked_Si": 2.17, "the_whole_group": -0.04, "mean_of_the_atoms_that_hold_it": {"Ge": -0.01}}, "the_slab's_gap_on_these_k_points_eV": 1.89}, "frozen_removal_energy": {"about": "The energy to take the kicked atoms far away with every atom frozen, theirs and the slab's, as single points on the r²SCAN structure. The slab and the free atoms are each neutral, and each the lowest that a few starting spins led to. The other methods start from r²SCAN's electronic states, and only rVV10 has long-range dispersion. Nothing relaxes, so it's more than a desorption energy.", "eV": {"r²SCAN": 2.74, "r²SCAN+rVV10": 3.07, "PBEsol": 2.79, "RPBE": 2.15, "HSE06": 2.67}, "the_methods": "agree that it costs energy", "spread_eV": 0.92, "spread_%_of_r²SCAN's": 33.5, "moments_in_r²SCAN_μB": {"free SiCl₃": 1, "the slab that is left": 1.0}}, "trials_in_r²SCAN": [{"kick_eV": 3.714, "outcome": "the Si turned back", "after_fs": 254, "steps_calculated": 116, "highest_rise_of_the_group's_centre_Å": 2.27, "gained_by_changes_of_spin_state_eV": 0.01, "drift_of_the_total_energy_%_of_the_kick": 0.3}, {"kick_eV": 3.918, "outcome": "SiCl₃ leaves", "after_fs": 234, "steps_calculated": 117, "highest_rise_of_the_group's_centre_Å": 2.64, "kinetic_energy_along_the_normal_eV": 0.09, "binding_that_remains_eV": 0.08, "spare_eV": 0.02, "gained_by_changes_of_spin_state_eV": 0.04, "drift_of_the_total_energy_%_of_the_kick": -0.2}, {"kick_eV": 4.133, "outcome": "SiCl₃ leaves", "after_fs": 192, "steps_calculated": 94, "highest_rise_of_the_group's_centre_Å": 2.67, "kinetic_energy_along_the_normal_eV": 0.36, "binding_that_remains_eV": 0.09, "spare_eV": 0.27, "gained_by_changes_of_spin_state_eV": 0.03, "drift_of_the_total_energy_%_of_the_kick": 0.0}], "the_slowest_flight_that_left": {"about": "In r²SCAN, after the kick of 3.918 eV. The rise, the kinetic energy and the pull are along the normal, for the centre of mass of the kicked atoms with any ligands that hung on them, less any that have broken away. Their moment is that within the PAW spheres, which hold only part of it.", "columns": ["fs", "rise_Å", "kinetic_energy_eV", "the_cell's_potential_energy_eV", "pull_back_eV_per_Å", "moment_μB"], "rows": [[22.79, 0.52, 3.26, 0.55, 1.88, 0.0], [46.99, 1.01, 2.32, 1.29, 1.93, 0.0], [77.79, 1.5, 1.39, 2.08, 1.81, 0.0], [121.79, 2.01, 0.56, 2.87, 1.47, 0.0], [200.99, 2.51, 0.14, 3.46, 0.5, 0.46]], "hardest_pull_eV_per_Å": 1.96, "at_a_rise_of_Å": 0.8, "as_SiCl₃_comes_clear": {"angle_from_the_normal_deg": 7, "kinetic_energy_of_its_sideways_motion_eV": 0.0, "kinetic_energy_of_its_rotation_and_vibration_eV": 0.09, "kinetic_energy_of_the_slab_eV": 0.53, "largest_move_of_an_atom_of_the_slab_Å": 1.36}}, "tests_of_the_method": {"The frozen removal energy in r²SCAN on a Γ-centred 3×3 mesh": {"eV": 2.74, "difference_eV": 0.0, "difference_%": -0.1}}, "structure": {"about": "In Å, with atoms counted from 0.", "cell": [[11.067, 0.0, 0.0], [0.0, 11.067, 0.0], [0.0, 0.0, 26.6]], "symbols": ["Si", "Si", "Ge", "Si", "Ge", "Si", "Ge", "Ge", "Ge", "Si", "Ge", "Si", "Si", "Si", "Ge", "Ge", "H", "H", "H", "H", "H", "H", "H", "H", "H", "H", "H", "H", "H", "H", "H", "H", "Si", "Ge", "Ge", "Si", "Ge", "Si", "Si", "Ge", "Si", "Ge", "Si", "Ge", "Si", "Ge", "Ge", "Si", "Ge", "Si", "Si", "Ge", "Si", "Ge", "Ge", "Si", "Ge", "Si", "Si", "Ge", "Ge", "Ge", "Si", "Si", "Si", "Ge", "Si", "Ge", "Si", "Ge", "Si", "Ge", "H", "H", "H", "H", "Cl", "H", "H", "H", "Cl", "H", "H", "H", "H", "Cl", "Cl", "H", "Cl", "H", "Cl", "H"], "positions": [[8.3, 5.533, 2.959], [0.0, 8.3, 2.959], [8.3, 0.0, 2.959], [0.0, 2.767, 2.959], [2.767, 5.533, 2.959], [5.533, 8.3, 2.959], [2.767, 0.0, 2.959], [5.533, 2.767, 2.959], [9.683, 4.15, 4.343], [1.383, 6.917, 4.343], [9.683, 9.683, 4.343], [1.383, 1.383, 4.343], [4.15, 4.15, 4.343], [6.917, 6.917, 4.343], [4.15, 9.683, 4.343], [6.917, 1.383, 4.343], [7.483, 4.721, 2.046], [9.133, 6.326, 2.044], [0.831, 9.102, 2.049], [10.237, 7.505, 2.044], [7.467, 10.225, 2.018], [9.121, 0.841, 2.006], [10.257, 1.954, 2.036], [0.807, 3.582, 2.037], [3.584, 6.371, 2.0], [1.93, 4.685, 2.029], [6.342, 9.119, 2.042], [4.724, 7.488, 2.036], [1.928, 10.234, 2.017], [3.598, 0.842, 2.015], [6.372, 3.599, 2.017], [4.704, 1.916, 2.021], [0.032, 5.539, 5.674], [2.717, 8.308, 5.779], [11.078, 0.031, 5.759], [2.748, 2.786, 5.67], [5.542, 5.517, 5.718], [8.285, 8.279, 5.682], [5.546, 11.053, 5.692], [8.301, 2.77, 5.821], [1.367, 4.159, 7.018], [4.149, 6.887, 7.173], [1.377, 9.743, 7.172], [4.137, 1.352, 7.029], [6.882, 4.174, 7.166], [9.679, 6.892, 7.046], [6.929, 9.679, 7.079], [9.748, 1.413, 7.179], [2.724, 5.425, 8.551], [5.549, 8.31, 8.479], [2.787, 11.083, 8.508], [5.498, 2.732, 8.519], [8.299, 5.524, 8.446], [11.076, 8.286, 8.488], [8.358, 11.072, 8.522], [0.117, 2.782, 8.451], [3.631, 3.568, 9.91], [6.93, 6.913, 9.755], [4.184, 9.692, 9.802], [6.897, 1.338, 9.946], [9.718, 4.119, 9.786], [1.403, 6.907, 9.939], [9.675, 9.613, 9.861], [1.863, 1.823, 9.766], [4.254, 4.237, 12.175], [8.011, 8.508, 11.148], [5.215, 0.193, 11.17], [8.157, 2.96, 11.22], [8.508, 8.031, 13.42], [2.843, 8.354, 11.237], [0.931, 12.721, 11.922], [-0.276, 5.738, 11.209], [6.032, 6.053, 10.563], [5.154, 5.399, 12.13], [0.042, 5.234, 12.615], [1.968, 9.244, 12.133], [7.375, 9.258, 14.598], [6.926, 9.61, 11.298], [7.202, 4.096, 11.625], [5.555, -0.245, 12.543], [8.06, 6.104, 13.934], [-1.388, 6.794, 11.381], [10.562, 10.392, 10.757], [-0.307, 11.922, 11.946], [0.585, 14.102, 12.315], [10.469, 8.4, 13.866], [2.635, 4.844, 13.272], [3.77, 7.521, 12.141], [5.214, 2.85, 13.348], [-2.27, 13.464, 12.5], [2.148, 11.961, 13.393], [4.137, 1.211, 11.284]], "held_atoms": [0, 1, 2, 3, 4, 5, 6, 7, 8, 9, 10, 11, 12, 13, 14, 15, 16, 17, 18, 19, 20, 21, 22, 23, 24, 25, 26, 27, 28, 29, 30, 31], "kicked_atoms": [68, 76, 80, 85], "direction_of_the_kick": [0, 0, 1], "moves_of_over_0.2_Å_by_the_end_of_the_trial_at_3.918_eV": {"Si 49": [0.05, 0.04, 0.23], "Si 52": [-0.04, 0.07, 0.2], "Ge 53": [-0.13, 0.05, 0.26], "Ge 54": [0.0, -0.09, 0.27], "Si 57": [0.06, 0.1, 0.33], "Si 62": [-0.05, -0.02, 0.41], "Ge 65": [0.23, -0.24, 0.57], "Si 68": [-0.01, -0.02, 2.63], "Ge 71": [0.1, -0.08, 0.2], "H 72": [0.01, 0.07, 0.22], "H 74": [0.23, -0.22, 0.1], "Cl 76": [-0.21, 0.15, 2.02], "H 77": [0.36, -0.42, 1.24], "H 78": [0.08, -0.01, 0.18], "Cl 80": [-0.1, 0.15, 2.92], "H 81": [0.12, -0.08, 0.47], "H 82": [0.03, 0.04, 0.26], "H 84": [0.14, 0.02, 0.15], "Cl 85": [-0.19, 0.06, 2.98], "Cl 86": [0.11, 0.0, 0.23], "H 91": [0.03, -0.03, 0.23]}}, "run_times": ["r²SCAN relaxation in VASP (92 atoms): 562 s on 32 vCPUs (AMD EPYC).", "single point in VASP (r²SCAN), 7 runs (88 to 92 atoms): 88 to 417 s each on 32 vCPUs (AMD EPYC, Intel Xeon).", "single points of a free atom or molecule in VASP, in several spin states (r²SCAN), 4 runs (4 atoms): 45 to 107 s each on 16 vCPUs (AMD EPYC, Intel Xeon).", "a leg of a r²SCAN trajectory in VASP, 9 runs (92 atoms): 1,524 to 4,611 s each on 32 vCPUs (AMD EPYC, Intel Xeon).", "single points in VASP (r²SCAN, r²SCAN+rVV10, PBEsol, RPBE), 2 runs (88 to 92 atoms): 124 to 213 s each on 32 vCPUs (AMD EPYC).", "single points of a free atom or molecule in VASP, in several spin states (r²SCAN, r²SCAN+rVV10, PBEsol, RPBE) (4 atoms): 98 s on 16 vCPUs (AMD EPYC).", "r²SCAN single point in VASP, with Bader's charges by critic2 (92 atoms): 125 s on 32 vCPUs (AMD EPYC).", "single points in VASP (r²SCAN, HSE06), 2 runs (88 to 92 atoms): 1,290 to 2,884 s each on 32 vCPUs (AMD EPYC, Intel Xeon).", "single points of a free atom or molecule in VASP, in several spin states (r²SCAN, HSE06) (4 atoms): 74 s on 16 vCPUs (AMD EPYC)."]}